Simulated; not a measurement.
{"material": "A free film of polar orthorhombic (Pca2₁) HfO2 with (100) faces, 6 layers of cations thick, in a 1×2 cell, at its crystal's own lattice, bare, doped with 1 × (1 Y for Hf and 1 interstitial H) in the cell", "series": ["A free film of polar orthorhombic (Pca2₁) HfO2 with (100) faces, 6 layers of cations thick, in a 1×2 cell, at its crystal's own lattice, bare, doped with 1 × (a dopant's neutral group) in the cell. What changes is the dopant.", "A free film of HfO2, 6 layers of cations thick, with 4 in each, at its crystal's own lattice, doped with 1 × (1 Y for Hf and 1 interstitial H) in the cell. What changes is the phase and its face.", "A free film of a compound in the phase polar orthorhombic (Pca2₁) with (100) faces, 6 layers of cations thick, in a 1×2 cell, at its crystal's own lattice, bare, doped with 1 × (1 Y for the host's cation and 1 interstitial H) in the cell. What changes is the compound."], "method": "Plane-wave PAW DFT in VASP 6.6.1, with static nuclei and a 600 eV cutoff, on a neutral periodic film of Hf23YO48H with 14 Å of vacuum and a dipole correction. It was cut from the crystal's r²SCAN+rVV10 structure (indexed on a cell of 5.225, 5.015 and 5.038 Å at 90.0°, 90.0° and 90.0°), with a face of 5.015 × 10.076 Å at 90.0°. Energies are on a 2×1 k-mesh that is shifted off Γ. Levels are on a 2×1 one with Γ, which can miss a band's edge, and so are HSE06's energies, as differences from r²SCAN+rVV10's. One-shot HSE06 is HSE06's energy and levels on r²SCAN+rVV10's orbitals, without self-consistency. There is no vibrational energy, substrate or electrode. The cell has 24 cation sites, 4 in each layer, so the dopants aren't dilute. At each depth the learned potential PET-MAD, with an electrostatic term of ours, searched their sites and surroundings, from the undoped film's r²SCAN+rVV10 structure. The dopants stay in the named layers of cations, or for an anion beside them, and anything that only balances their charge may lie about a layer further. The middle is only 2 layers under a face's, so it isn't the bulk. It is both central layers, which dopants may share, so the sign of the vacuum's step there can depend on which the search took. r²SCAN+rVV10 relaxed the lowest few, with every atom free and steps from PET-MAD, and the other functionals' values are single points on the lowest that keeps the phase, or failing that the lowest. Any in which an added atom has moved well over a layer from its depth is passed over. For the solution energy the undoped film takes up 1 cation of bixbyite Y2O3 and 0.5 H2O and gives off 1 cation of monoclinic HfO2, with molecules as free ones at 0 K. By our own mark, a doped film keeps its phase if the bonds of the half of its cations that lie furthest from the dopants are, as vectors, within 0.16 Å of the undoped film's on average.", "known_errors": ["r²SCAN+rVV10's segregation energies, against 4 estimated from annealed surfaces (Y in ZrO2 and Al2O3, Ca in MgO and Mg in Al2O3): 143% off on average (our mark is 50%), and 3 are too large in size; 4 of 4 have the right sign. This missed our marks. Their trends across dopants, and the solution energies, are unchecked.", "The crystals' ionisation energies in HSE06, one-shot or self-consistent, against 9 from photoemission on oxides and GaN: 7% off on average (our mark is 10%), and 3 are too large in size; the changes between them are 71% off (mark 50%), and 24 of 27 go the right way. This missed our marks.", "A search with twice the effort, from another seed, found a lower form, by over 0.05 eV a cell, in 3 of 35 of the dopants' depths that keep their phase. The largest gain was 1.05 eV a cell, or 70% of their mean solution energy.", "In PBEsol, Quantum ESPRESSO's energies for each area differ from VASP's by 1.1% on average, in 82 of our bare films.", "On average over the 348 of our bare HfO2 films that had both, one-shot HSE06 differs from self-consistent HSE06 by 0.3% in the energy for each area, +0.05 eV (+0.6%) in the ionisation energy and +0.13 eV (+2.5%) in the gap.", "Another code, our DFT code, with its own PAW files, puts the polar, antipolar and tetragonal crystals' r²SCAN+rVV10 energies over the monoclinic's within 2.1 meV per cation of VASP's, and within 3.5%.", "A dopant's own empty level may be further off. One-shot gaps are wider than self-consistent ones by 10% in TiO2, 32% in CeO2, and within 5% of them in our other compounds that had both.", "A doped film often has several nearly tied forms, and which is lowest can change the vacuum's step by 1 eV, or as much as its whole size."], "doubts": ["Some of these results are doubtful; see the notes after them."], "thickness_at_the_crystal's_density_nm": 1.57, "segregation_energy_eV_per_Y": {"about": "The film's energy with the dopants there, over that with them in its middle.", "in the top layer": {"r²SCAN+rVV10": -1.843, "r²SCAN": -1.762, "PBEsol": -1.637, "LDA": -1.681, "one-shot HSE06": -1.739, "methods_agree_on_the_sign": "yes"}, "in the second layer": {"r²SCAN+rVV10": -0.195, "r²SCAN": -0.159, "PBEsol": -0.251, "LDA": -0.346, "one-shot HSE06": -0.172, "methods_agree_on_the_sign": "yes"}}, "about_the_edges": "Against the vacuum beside each face. The film's own edges are its last filled and first empty levels, wherever in the film they lie.", "the_undoped_film's_own_edges_eV": {"r²SCAN+rVV10": {"top": {"ionisation_energy": 7.66, "electron_affinity": 3.38}, "bottom": {"ionisation_energy": 7.66, "electron_affinity": 3.38}, "gap": 4.29}, "one-shot HSE06": {"top": {"ionisation_energy": 8.44, "electron_affinity": 2.91}, "bottom": {"ionisation_energy": 8.43, "electron_affinity": 2.9}, "gap": 5.53}}, "about_the_sites": "Coordinations are Hoppe's effective ones, with their weighted bond lengths, and charges are Bader's.", "with_the_dopants": {"in the top layer": {"search": "PET-MAD relaxed 575 starts, of which 16 left the phase, and r²SCAN+rVV10 relaxed 4. Of PET-MAD's starts, 3 came from the forms that like dopants or hosts take. The others ended -0.10 (out of the phase), +0.01 and +0.09 eV from this one.", "r²SCAN+rVV10_change_in_the_bonds_far_from_them_A": 0.01, "that_change_in_each_layer_from_the_top_A": [0.19, 0.08, 0.02, 0.0, 0.01, 0.0], "solution_energy_eV_per_Y": {"r²SCAN+rVV10": -1.625, "r²SCAN": -1.484, "PBEsol": -1.415, "LDA": -1.723, "one-shot HSE06": -1.393, "methods_agree_on_the_sign": "yes"}, "change_from_the_undoped_film_in_the_top's_vacuum_over_the_bottom's_eV": {"r²SCAN+rVV10": -1.34, "r²SCAN": -1.34, "PBEsol": -1.31, "LDA": -1.33}, "the_film's_own_edges_eV": {"r²SCAN+rVV10": {"top": {"ionisation_energy": 6.34, "electron_affinity": 2.04}, "bottom": {"ionisation_energy": 7.67, "electron_affinity": 3.38}, "gap": 4.3}, "one-shot HSE06": {"top": {"ionisation_energy": 7.11, "electron_affinity": 1.56}, "bottom": {"ionisation_energy": 8.45, "electron_affinity": 2.9}, "gap": 5.55}}, "r²SCAN+rVV10_sites": [{"what": "Y", "depth_under_the_top_layer_A": -0.31, "coordination": 4.1, "bond_A": 2.177, "bader_charge_e": 2.24}, {"what": "H", "depth_under_the_top_layer_A": -2.14, "distances_to_those_before_A": [3.02]}]}, "in the second layer": {"search": "PET-MAD relaxed 618 starts, of which 50 left the phase, and r²SCAN+rVV10 relaxed 4. Of PET-MAD's starts, 9 came from the forms that like dopants or hosts take. The others ended -0.87 (with the H out of this depth), -0.01 (out of the phase) and +0.06 eV from this one.", "r²SCAN+rVV10_change_in_the_bonds_far_from_them_A": 0.01, "that_change_in_each_layer_from_the_top_A": [0.17, 0.13, 0.05, 0.01, 0.01, 0.0], "solution_energy_eV_per_Y": {"r²SCAN+rVV10": 0.023, "r²SCAN": 0.119, "PBEsol": -0.029, "LDA": -0.387, "one-shot HSE06": 0.173, "methods_agree_on_the_sign": "no"}, "change_from_the_undoped_film_in_the_top's_vacuum_over_the_bottom's_eV": {"r²SCAN+rVV10": -0.32, "r²SCAN": -0.32, "PBEsol": -0.31, "LDA": -0.31}, "the_film's_own_edges_eV": {"r²SCAN+rVV10": {"top": {"ionisation_energy": 7.35, "electron_affinity": 3.17}, "bottom": {"ionisation_energy": 7.67, "electron_affinity": 3.48}, "gap": 4.19}, "one-shot HSE06": {"top": {"ionisation_energy": 8.13, "electron_affinity": 2.71}, "bottom": {"ionisation_energy": 8.44, "electron_affinity": 3.02}, "gap": 5.42}}, "r²SCAN+rVV10_sites": [{"what": "Y", "depth_under_the_top_layer_A": 2.55, "coordination": 6.7, "bond_A": 2.253, "bader_charge_e": 2.25}, {"what": "H", "depth_under_the_top_layer_A": 0.91, "distances_to_those_before_A": [2.78]}]}, "in the middle": {"search": "PET-MAD relaxed 575 starts, of which 134 left the phase, and r²SCAN+rVV10 relaxed 4. Of PET-MAD's starts, 3 came from the forms that like dopants or hosts take. The others ended -0.18 (out of the phase), +0.03 and +0.13 eV from this one.", "r²SCAN+rVV10_change_in_the_bonds_far_from_them_A": 0.05, "that_change_in_each_layer_from_the_top_A": [0.01, 0.02, 0.06, 0.18, 0.23, 0.16], "solution_energy_eV_per_Y": {"r²SCAN+rVV10": 0.218, "r²SCAN": 0.278, "PBEsol": 0.222, "LDA": -0.042, "one-shot HSE06": 0.345, "methods_agree_on_the_sign": "no"}, "change_from_the_undoped_film_in_the_top's_vacuum_over_the_bottom's_eV": {"r²SCAN+rVV10": 0.24, "r²SCAN": 0.24, "PBEsol": 0.23, "LDA": 0.23}, "the_film's_own_edges_eV": {"r²SCAN+rVV10": {"top": {"ionisation_energy": 7.67, "electron_affinity": 3.5}, "bottom": {"ionisation_energy": 7.43, "electron_affinity": 3.25}, "gap": 4.17}, "one-shot HSE06": {"top": {"ionisation_energy": 8.45, "electron_affinity": 3.02}, "bottom": {"ionisation_energy": 8.2, "electron_affinity": 2.77}, "gap": 5.43}}, "r²SCAN+rVV10_sites": [{"what": "Y", "depth_under_the_top_layer_A": 8.12, "coordination": 6.7, "bond_A": 2.271, "bader_charge_e": 2.25}, {"what": "H", "depth_under_the_top_layer_A": 10.6, "distances_to_those_before_A": [2.55]}]}}, "r²SCAN+rVV10_structure_with_the_dopants_in_the_top_layer": {"cell_A": [[5.015, 0.0, 0.0], [0.0, 10.076, 0.0], [0.0, 0.0, 30.3]], "fractional_positions": {"H": "0.5069 0.9348 0.7696", "O": "0.5198 0.9679 0.7400; 0.4638 0.4932 0.7327; 0.9324 0.2663 0.7319; 0.0248 0.7660 0.7280; 0.9351 0.5377 0.6741; 0.9534 0.0326 0.6740; 0.4888 0.7450 0.6642; 0.4654 0.2516 0.6624; 0.4858 0.9933 0.6503; 0.4581 0.5021 0.6466; 0.9442 0.2927 0.6384; 0.9657 0.7832 0.6375; 0.0642 0.0474 0.5884; 0.0593 0.5423 0.5869; 0.5359 0.7485 0.5743; 0.5372 0.2463 0.5736; 0.5362 0.9976 0.5639; 0.5346 0.4976 0.5630; 0.0648 0.7978 0.5497; 0.0642 0.2960 0.5492; 0.9356 0.0477 0.5015; 0.9357 0.5475 0.5011; 0.4653 0.7469 0.4867; 0.4640 0.2468 0.4864; 0.4655 0.9967 0.4773; 0.4650 0.4967 0.4769; 0.9363 0.7971 0.4628; 0.9353 0.2973 0.4625; 0.0632 0.0460 0.4146; 0.0623 0.5459 0.4144; 0.5347 0.7466 0.4006; 0.5348 0.2465 0.4005; 0.5320 0.9958 0.3890; 0.5314 0.4958 0.3888; 0.0611 0.7937 0.3765; 0.0610 0.2935 0.3763; 0.9496 0.0369 0.3264; 0.9498 0.5367 0.3263; 0.4755 0.7451 0.3158; 0.4750 0.2451 0.3157; 0.4795 0.9936 0.2979; 0.4798 0.4935 0.2977; 0.9561 0.7789 0.2901; 0.9555 0.2790 0.2900; 0.0055 0.0083 0.2367; 0.0056 0.5084 0.2366; 0.4944 0.7412 0.2304; 0.4939 0.2409 0.2304", "Y": "0.2434 0.1342 0.7093", "Hf": "0.2520 0.6223 0.6995; 0.7183 0.3820 0.6950; 0.7667 0.8695 0.6924; 0.7365 0.1238 0.6189; 0.7351 0.6197 0.6158; 0.2726 0.8778 0.6072; 0.2627 0.3690 0.6066; 0.2635 0.6220 0.5306; 0.2668 0.1213 0.5306; 0.7362 0.8721 0.5200; 0.7345 0.3715 0.5198; 0.7349 0.1219 0.4439; 0.7346 0.6218 0.4438; 0.2664 0.8710 0.4333; 0.2659 0.3711 0.4331; 0.2618 0.1224 0.3567; 0.2613 0.6226 0.3566; 0.7376 0.8706 0.3465; 0.7375 0.3706 0.3464; 0.7412 0.1249 0.2670; 0.7416 0.6249 0.2670; 0.2579 0.8682 0.2612; 0.2577 0.3681 0.2611"}}, "notes_on_the_results": {"doubts": ["The film with the dopants in the top layer is only metastable. Another, in which the bonds far from them change by 0.48 Å, lies 0.10 eV a cell lower in r²SCAN+rVV10. No barrier towards the lower film was calculated, so this one may only rest on a shoulder on the way there.", "With the dopants in the second layer, its H rests on another site than in the like films of ZrO2 and Hf0.5Zr0.5O2, as from theirs it slides on to the face, so the values that count from there shouldn't be compared with like films'.", "Another start with the dopants in the second layer ended 0.87 eV a cell lower in r²SCAN+rVV10, but isn't counted, since the H moved well over a layer from that depth.", "The film with the dopants in the middle is only metastable. Another, in which the bonds far from them change by 0.33 Å, lies 0.18 eV a cell lower in r²SCAN+rVV10. No barrier towards the lower film was calculated, so this one may only rest on a shoulder on the way there.", "The undoped film may have such a lower form too, whether or not its own record has found one, so this doesn't show that the dopants cause it."]}, "run_times": ["a crystal's r²SCAN+rVV10 relaxation in VASP, with steps from PET-MAD (12 atoms): 430 s on 8 vCPUs (AMD EPYC).", "a search of the faces with the learned potential PET-MAD, 4 runs (36 to 72 atoms): 100 to 260 s each on 16 vCPUs (AMD EPYC, Intel Xeon).", "a film's r²SCAN+rVV10 relaxation in VASP, with steps from PET-MAD, 18 runs (36 to 73 atoms): 588 to 2,439 s each on 16 vCPUs (AMD EPYC, Intel Xeon).", "a search of the dopants' sites with the learned potential PET-MAD, 12 runs (73 atoms): 252 to 564 s each on 32 vCPUs (AMD EPYC, Intel Xeon).", "a search of the dopants' sites with the learned potential PET-MAD, 4 runs (73 atoms): 80 to 111 s each on 8 vCPUs (AMD EPYC, Intel Xeon).", "a film's single points in VASP, in r²SCAN+rVV10, r²SCAN, PBEsol and the LDA, with Bader's charges by critic2, 4 runs (72 to 73 atoms): 1,309 to 1,680 s each on 16 vCPUs (AMD EPYC, Intel Xeon).", "a film's one-shot HSE06 single point in VASP, after one in r²SCAN+rVV10, 4 runs (72 to 73 atoms): 925 to 1,228 s each on 16 vCPUs (AMD EPYC).", "a crystal's single points in VASP, in r²SCAN+rVV10, r²SCAN, PBEsol and the LDA, with Bader's charges by critic2 (24 atoms): 468 s on 8 vCPUs (AMD EPYC).", "a crystal's one-shot HSE06 single point in VASP, after one in r²SCAN+rVV10, 2 runs (12 to 24 atoms): 135 to 284 s each on 8 vCPUs (AMD EPYC).", "a crystal's r²SCAN+rVV10 relaxation in VASP, with steps from PET-MAD (40 atoms): 1,171 s on 32 vCPUs (AMD EPYC).", "a crystal's single points in VASP, in r²SCAN+rVV10, r²SCAN, PBEsol and the LDA, with Bader's charges by critic2 (40 atoms): 1,337 s on 32 vCPUs (AMD EPYC).", "a crystal's one-shot HSE06 single point in VASP, after one in r²SCAN+rVV10 (40 atoms): 751 s on 16 vCPUs (AMD EPYC).", "a crystal's r²SCAN+rVV10 relaxation in VASP, with steps from PET-MAD (12 atoms): 473 s on 16 vCPUs (AMD EPYC).", "a crystal's single points in VASP, in r²SCAN+rVV10, r²SCAN, PBEsol and the LDA, with Bader's charges by critic2 (12 atoms): 176 s on 16 vCPUs (AMD EPYC).", "a molecule's r²SCAN+rVV10 relaxation in VASP, and its single points in the other functionals (3 atoms): 457 s on 16 vCPUs (AMD EPYC)."]}